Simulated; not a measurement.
{"formula": "KAgCoBr4", "space_group": "I-4", "property": "magnetic ground state among collinear orders", "method": {"name": "r²SCAN+U+rVV10 (U = 2.3 eV on Co)", "program": "dft", "known_error": "On oxides and halides with a U in our tests, it told rightly whether a magnet has a net moment or is an antiferromagnet in 158 of 184, missed measured ordered moments by 0.3 μB on average, and gave an order to 10 of 11 that really have none. Its competing phases and elements may have used any of our builds. Put on one zero, their energies agreed within 0.13 meV per atom in nine of ten, but about one magnetic run in fifty ended in another state."}, "notes": ["The moments are spins alone, and a site's is that within a sphere whose radius is about 0.4 of its atom's shortest bond.", "In our tests on five chlorides and bromides, the gap in r²SCAN with a U was up to 1.5 eV too narrow."], "caution": "Some of these results are doubtful; see the notes after them.", "structure": {"cell": {"a": 7.307, "c": 8.279}, "sites": [["K", "2a", 0, 0, 0], ["Ag", "2b", 0, 0, 0.5], ["Co", "2c", 0, 0.5, 0.25], ["Br", "8g", 0.1962, 0.2441, 0.3323]], "relaxed_in": "r²SCAN+U+rVV10 (U = 2.3 eV on Co)", "starting_structure": "a calculated one from the Alexandria database"}, "values": {"magnetic_order": "ferromagnetic", "kind_of_order_is_decided_in_this_method": false, "net_moment_μB_per_formula_unit": 3.0, "magnetisation_T": 0.16, "site_moments_μB": {"Co": 2.62, "Br": 0.04}, "list_of_orders": [{"order": "parallel spins", "energy_meV_per_magnetic_atom": 0}, {"order": "spins opposed in half of the Co–Co pairs at 6.62 Å and all at 7.31 Å", "energy_meV_per_magnetic_atom": 0.0}, {"order": "spins opposed in half of the Co–Co pairs at 6.62 Å and half at 7.31 Å", "energy_meV_per_magnetic_atom": 0.2}, {"order": "spins opposed in all of the Co–Co pairs at 6.62 Å and none at 7.31 Å", "energy_meV_per_magnetic_atom": 0.7}]}, "ground_state": {"method": "r²SCAN+U+rVV10", "program": "dft", "energy_above_hull_meV_per_atom": 72}, "notes_on_the_results": {"notes": ["By their coarse meshes of k-points, the list's energies can be several meV off.", "The lowest orders that were compared lie within 1 meV per magnetic atom of each other, so in this method the crystal would order only below about 10 K, if at all, unless other pairs of spins couple more strongly.", "The crystal's relaxation moved far from the starting structure.", "The magnetic order is undecided, since the lowest states are too close to rank with confidence. One of them has opposed spins and no net moment, and the values are for another.", "This is the lowest state found from eight collinear starts. The list's distances and energies, per Co, are from rougher runs with fewer k-points, on the structure relaxed from parallel spins. With the full k-points, and relaxed only where that promised a gain, the best other state lies 0.1 meV per Co higher. In the rougher runs, an opposed order at 0.0 meV per Co has a gap in r²SCAN+U+rVV10 that is 0.05 eV wider than parallel spins'. The list leaves out the state without moments, which lies at +2868.", "The electrons with a U may settle in several states, and this is the lowest that a search found in this cell."]}}